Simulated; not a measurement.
{"formula": "Eu3SnI8", "space_group": "R-3m", "property": "relaxed structure and formation energy", "method": {"name": "r²SCAN+rVV10", "program": "our DFT code", "known_error": "On layered crystals in our tests, it missed measured formation enthalpies by 0.08 eV per atom and volumes by 1.9% on average. Its competing phases and elements may have used any of our builds. Put on one zero, their energies agreed within 0.13 meV per atom in nine of ten, but about one magnetic run in fifty ended in another state."}, "notes": ["A learned potential took the relaxation's first steps, and DFT finished it. No distortion of lower symmetry was looked for, except any that an order of spins or orbitals brings, so the crystal may be unstable against one.", "The values with spin–orbit coupling rest on a further run, with no atom moved and the spins started along c. All the others leave it out. In our tests on six compounds, our DFT code and VASP differed by 0.01 eV per atom on average in the coupling's effect on the formation energy.", "The hull is built from a list of measured and predicted phases of these elements, in the same method. Most of those were relaxed by a learned potential and then loosely by DFT, which in a few left the potential's cell as it was.", "A label such as Eu1 counts that element's sites, in the structure's order.", "r²SCAN can make the volume of a compound of divalent Eu 5% too small.", "Its two gaps alone don't show whether spin–orbit coupling has inverted the bands.", "With spin–orbit coupling a gap in r²SCAN+rVV10 is usually too narrow, unless the bands are inverted, so it needn't be nearer the real one than the gap without.", "r²SCAN+rVV10 can choose the wrong magnetic order, or give one to a crystal that really has none."], "caution": "Some of these results are doubtful; see the notes after them.", "structure": {"cell": {"a": 4.6, "c": 84.051}, "sites": [["Eu", "3a", 0, 0, 0], ["Eu", "6c", 0, 0, 0.4173], ["Sn", "3b", 0, 0, 0.5], ["I", "6c", 0, 0, 0.062], ["I", "6c", 0, 0, 0.1453], ["I", "6c", 0, 0, 0.2275], ["I", "6c", 0, 0, 0.3114]], "relaxed_in": "r²SCAN+rVV10", "before_relaxation": {"source": "a calculated one, made by putting other elements into a structure from the Materials Project or the Crystallography Open Database and relaxing it with the learned potential PET-OMat", "space_group": "R-3m", "cell": {"a": 4.714, "c": 90.192}, "sites": [["Eu", "3a", 0, 0, 0], ["Eu", "6c", 0, 0, 0.4173], ["Sn", "3b", 0, 0, 0.5], ["I", "6c", 0, 0, 0.0638], ["I", "6c", 0, 0, 0.147], ["I", "6c", 0, 0, 0.2296], ["I", "6c", 0, 0, 0.3133]]}}, "values": {"formation_energy_eV_per_atom": -1.513, "energy_above_hull_meV_per_atom": 10, "cohesive_energy_eV_per_atom": 3.37, "band_gap_eV": 0.27, "gap_is_direct": true, "least_direct_gap_eV": 0.27, "density_g_per_cm3": 5.14, "volume_Å3_per_atom": 42.78, "magnetic_order": "ferromagnetic", "kind_of_order_is_decided_in_this_method": false, "net_moment_μB_per_formula_unit": 21.0, "formation_energy_with_spin_orbit_eV_per_atom": -1.491, "band_gap_with_spin_orbit_eV": 0.09, "dimensions_of_bonding": 2, "is_polar": false, "nearest_neighbours_Å": {"Sn–I": 3.2, "Eu–I": 3.23}, "neighbours": {"Eu1 and Eu2": "6 I at 3.23 Å [EuI₆ octahedron]", "Sn": "6 I at 3.20 Å [SnI₆ octahedron]", "I1, I3 and I4": "3 Eu at 3.23 Å", "I2": "3 Sn at 3.20 Å"}, "lowest_mixture_of_other_formulas": [{"formula": "EuI2", "space_group": "Pnma", "share_of_atoms": 0.75, "formation_energy_eV_per_atom": -1.856, "structure_is_from": "the Materials Project"}, {"formula": "SnI2", "space_group": "P3m1", "share_of_atoms": 0.25, "formation_energy_eV_per_atom": -0.523, "structure_is_by_analogy": true}], "energy_above_that_mixture_meV_per_atom": 10}, "notes_on_the_results": {"notes": ["The lowest orders that were compared lie within 1 meV per magnetic atom of each other, so in this method the crystal would order only below about 10 K, if at all, unless other pairs of spins couple more strongly.", "Through its 6 I, each Eu shares edges with 6 Eu. Through its 6 I, Sn shares edges with 6 Sn.", "The strongest bonds, judged by their lengths, form layers, and the shortest contact between those is I–I at 4.25 Å.", "The formation energy is relative to distorted bcc Eu (antiferromagnetic in r²SCAN+rVV10), grey Sn and solid I₂.", "Another structure of this formula, one from OQMD in space group P3m1, is level with the crystal, and has nearly the same volume.", "The magnetic order is undecided, since the lowest states are too close to rank with confidence.", "The band gap is direct, at the zone-boundary point k = (0, 0, 1.5). Both edges of the gap belong to the majority spin. r²SCAN puts europium's filled 4f states too high, so the real gap may be much wider than r²SCAN's. Here k is in the reciprocal axes of the conventional cell."]}, "run_times": {"relaxation_and_ground_state": ["Our DFT code, r²SCAN+rVV10 single point, 6 runs (12 atoms, spin-polarised): from 25 s (25 k-points) to 39 s (49 k-points, light settings) on 4 vCPUs (Intel Xeon), summing to 3.3 min.", "Our DFT code, r²SCAN+rVV10 single point, 18 runs (spin-polarised): from 10 s (24 atoms, 32 k-points, light settings) to 3.8 min (48 atoms, 64 k-points, light settings) on 16 vCPUs, summing to 10 min.", "Our DFT code, r²SCAN+rVV10 relaxation, 7 runs (spin-polarised): from 6 s (12 atoms, 49 k-points, 2 steps) to 61 s (24 atoms, 64 k-points, 2 steps) on 16 vCPUs, summing to 3.0 min.", "Our DFT code, r²SCAN+rVV10 single point with band energies, 3 runs (12 atoms, spin-polarised): from 7 s (49 k-points, bands at 13 k-points) to 29 s (128 k-points, bands at 8 k-points) on 16 vCPUs, summing to 52 s.", "Our DFT code, r²SCAN+rVV10+SOC single point with band energies, 2 runs (12 atoms, 49 k-points): 21 s (bands at 13 k-points) and 23 s (with a search for the band edges over many further k-points) on 16 vCPUs (AMD EPYC).", "Together these used 4.1 vCPU-hours."]}}